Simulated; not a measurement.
{"fragment": "cyclo[CCHCHCHCHCH]", "formula": "C6H5", "face": "β-Mo₂N(001)", "about": "Part of a network of reactions for the thermal atomic layer deposition of Mo2N on itself. The slab was cut from the crystal at rev-vdW-DF2's lattice (a = 4.244, c = 7.987 Å), and is 10.3 Å thick, with its lowest 67% of atoms held and Mo and N outermost. In rev-vdW-DF2 it had the lowest surface energy of 12 endings with the film's own formula, of 8 low-index faces that aren't polar, each in its smallest cell. In rev-vdW-DF2's tests of this slab with Cl, CO and an adatom, a finer k-mesh than the energies' moved an energy of adsorption by up to 0.03 eV (1.3%), a wider cell (where the site was the same) by 0.01 eV (0.4%), and more held layers by 0.01 eV (0.6%), where the percentages are of those energies' mean size. In rev-vdW-DF2 3.5% of the bulk crystal's phonon modes are imaginary, down to 125i cm⁻¹, so it may distort, though this slab didn't. By that functional's static energies this ending would take up more N wherever the film is stable, so a lone fragment here binds to a face that would probably be partly covered. Vibrations are taken on a rigid slab, so by the reduced mass the stretch of a bond to one of its N, other than H's, can be a quarter or more too low. The film is taken to be this form of the crystal, though it may grow in another, or be amorphous.", "method": "Plane-wave PAW DFT. rev-vdW-DF2 made the structures and vibrations, from starts that learned potentials proposed, and r²SCAN+rVV10, optB88-vdW and RPBE are single points on those structures. optB88-vdW is close kin to rev-vdW-DF2, so their agreement shows little, and RPBE has no dispersion, so it binds large fragments too weakly. A star marks what is adsorbed. Each fragment is alone in its cell on a clean face, where a film that grows is crowded and rough. Energies are electronic, with no zero-point energy unless they say so. The slab is Mo72N36, with its lowest 72 atoms held, in a cell of 1.08 nm² by 27.5 Å, with a dipole correction. Its k-mesh is 2×2 shifted for structures and 3×3 shifted for energies, which are extrapolated from a Gaussian smearing of 0.2 eV. Each energy had a search for lower electronic states. rev-vdW-DF2's also tested for a magnet, and the other methods have spin only where it found one. Free molecules and solids were relaxed in rev-vdW-DF2 too, in cells and meshes of their own, and each method has one cutoff for them and the slab. Atoms count as bonded within 1.22 times the sum of their covalent radii plus 0.1 Å, and hollows of different stacking aren't told apart. Wavenumbers are with the slab held still, so by the reduced mass the stretch of a bond to one of its atoms is too low, by up to about half where that atom is much the lighter.", "search": "The learned potential PET-MAD relaxed 112 starts, which were made by docking it at random sites. It then tried 96 changes to the lowest. Another learned potential relaxed 144 more starts. DFT relaxed 2 of the proposed structures.", "known_errors": ["Against 9 binding energies of H, O and small molecules on Ru, Rh and Ir, derived from measurements, the mean absolute error was 0.33 eV (29% of the mean size) in rev-vdW-DF2, 0.49 (43%) in r²SCAN+rVV10, 0.33 (29%) in optB88-vdW and 0.29 (25%) in RPBE. In rev-vdW-DF2, all of them were too strong. RPBE's error is mostly that of NH₃ and two alkanes, which it binds too weakly or not at all. In rev-vdW-DF2, 7 differences between them of over 0.2 eV (0.61 on average) were 25% off, and 100% had the right sign. So rev-vdW-DF2 missed our pass mark (0.2 eV and 25%, with differences under 50% off and 85% right in sign). Trends between faces are barely tested. No measured case had a halogen, a precursor or a large ligand, or was on Mo or a compound.", "A random 75 early fragments were searched again, about three times as hard and from another seed. In rev-vdW-DF2 that found a state over 0.1 eV lower (3% of a mean formation energy) in 6 of them, by at most 0.8 eV. The larger ones among them had had about 50 to 65 starts on PET-MAD, where later ones have 112."], "first_starts_that_became_something_else_on_PET-MAD": {"cyclo[CCCHCHCHCH]* + H*": 5, "cyclo[CCHCHCCHCH]* + H*": 2, "cyclo[CCHCCHCHCH]* + H*": 1}, "formation_energy_eV": {"reaction": "6 CH4(g) → cyclo[CCHCHCHCHCH]* + 9.5 H2(g)", "rev-vdW-DF2": 4.75, "r²SCAN+rVV10": 5.47, "optB88-vdW": 4.75, "RPBE": 6.91, "range": "2.16 eV, 39% of their mean size (0.72 eV without RPBE)", "signs": "agree"}, "in_rev-vdW-DF2": {"bonded": "C to 2 Mo (×2); H to 1 Mo; C to 1 Mo (×2)", "bonds_to_the_slab_Å": {"C1–Mo(s)": [2.16, 2.38], "C2–Mo(s)": [2.3, 2.4], "H3–Mo(s)": [2.0], "C4–Mo(s)": [2.36], "C10–Mo(s)": [2.36]}, "own_bonds_Å": {"C1–C2": 1.46, "C2–H3": 1.16, "C2–C4": 1.45, "C4–C6": 1.44, "C6–C8": 1.37, "C1–C10": 1.44, "C8–C10": 1.44}, "bader_charge_e": -0.97, "bader_charges_e": {"C1": -0.39, "C2": -0.25, "C4": -0.17, "C6": -0.02, "C8": -0.03, "C10": -0.16}, "work_function_eV": {"clean": 4.15, "with_it": 4.07}, "d_band_centre_of_the_bonded_atoms_when_clean_eV": -0.3, "largest_move_of_a_slab_atom_Å": 0.15, "wavenumbers_cm-1": "124 137 217 229 274 295 429 475 576 597 655 703 781 795 887 915 942 962 997 1054 1141 1162 1205 1286 1342 1353 1427 1515 2314 3050 3059 3071 3087", "poses_and_their_eV_above_it_on_the_structures_mesh": [["C to 2 Mo (×2); H to 1 Mo; C to 1 Mo (×2)", 0.0], ["C to 1 Mo (×4)", 0.48]], "structure_Å": "C1 0.00 0.00 1.36; C2 -1.46 0.06 1.47; H3 -2.01 -0.95 1.62; C4 -2.11 1.15 2.15; H5 -3.16 1.04 2.44; C6 -1.31 2.10 2.86; H7 -1.81 2.87 3.45; C8 0.06 2.04 2.82; H9 0.66 2.75 3.39; C10 0.73 1.04 2.03; H11 1.80 0.90 2.21; Mo(s) 0.77 1.53 -0.28; Mo(s) 0.71 -1.32 -0.20; Mo(s) -2.19 -1.35 -0.33; Mo(s) -2.14 1.49 -0.19"}, "run_times": ["a search for a fragment's poses with the learned potential PET-MAD (119 atoms): 1,229 s on 16 vCPUs (Intel Xeon).", "relaxations with a learned potential, and not DFT (119 atoms): 23 s on one shared H100.", "rev-vdW-DF2 relaxation of a slab, 3 runs (108 to 119 atoms): 56 to 187 s each on 16 vCPUs (AMD EPYC).", "rev-vdW-DF2 single point on a slab, with a search for lower electronic states, 3 runs (108 to 119 atoms): 31 to 1,487 s each on 16 vCPUs (AMD EPYC, Intel Xeon).", "r²SCAN+rVV10 single point on a slab, with a search for lower electronic states, 2 runs (108 to 119 atoms): 227 to 272 s each on 16 vCPUs (AMD EPYC).", "optB88-vdW single point on a slab, with a search for lower electronic states, 2 runs (108 to 119 atoms): 95 to 190 s each on 16 vCPUs (Intel Xeon).", "RPBE single point on a slab, with a search for lower electronic states, 2 runs (108 to 119 atoms): 58 to 122 s each on 16 vCPUs (AMD EPYC, Intel Xeon).", "rev-vdW-DF2 force constants of an adsorbate by finite differences in the DFT code, 2 runs (119 atoms): 850 to 901 s each on 16 vCPUs (AMD EPYC)."]}